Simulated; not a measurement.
{"formula": "Li2SrGeS4", "space_group": "I-42m", "property": "self-trapping of a carrier as a small polaron", "of": {"carrier": "hole"}, "method": {"name": "r²SCAN supercell at one k-point, searched from several distortions in PBEsol, with the carrier's self-interaction avoided by taking its energy from an orbital of the distorted, neutral cell and its forces from a run with a twentieth of it, and corrected for the cell's size", "program": "VASP 6.6.1, with our DFT code for the permittivities, and pydefect 0.10.1 for the correction", "known_error": "In 34 cases in oxides and halides, of which only three were free holes, it agreed with measurement on whether a carrier traps itself."}, "notes": ["A starting distortion around a single atom was calculated for S, and for no other element.", "The remaining notes are on the crystal's structure and ground state.", "The gap in r²SCAN is typically 20 to 30% too narrow, by our tests."], "structure": {"cell": {"a": 6.56, "c": 7.822}, "sites": [["Li", "4d", 0, 0.5, 0.25], ["Sr", "2a", 0, 0, 0], ["Ge", "2b", 0, 0, 0.5], ["S", "8i", 0.1959, 0.1959, 0.3379]], "relaxed_in": "r²SCAN", "starting_structure": "a measured one from the Crystallography Open Database"}, "values": {"trapping_energy_eV": 0.0}, "ground_state": {"method": "r²SCAN", "program": "our DFT code", "energy_above_hull_meV_per_atom": 0, "magnetic_order": "none"}, "notes_on_the_results": {"notes": ["The supercell has 48 atoms, and its images lie 10.2 Å apart. In that cell, at one mean-value k-point, away from Γ, VASP relaxed four starting distortions with PBEsol, and then with r²SCAN the three lowest that stayed localised. In r²SCAN, at that k-point, the undistorted cell's highest filled orbital is 95% on S, counting only what lies within spheres about the atoms. The hole's level is the energy of the highest filled orbital of the distorted, neutral cell.", "A localised hole is only metastable, and costs 0.10 eV more than a free one at the valence-band top. So the trapping energy is given as 0. Its level lies 0.54 eV above that edge, and the distortion costs 0.64 eV.", "The carrier is shared by two S, which close from 3.62 to 3.30 Å and hold 37% of its orbital each.", "These energies already include pydefect's correction for the cell's small size, mostly for the ions' polarisation beyond it. It lowers the hole's energy by 0.21 eV and deepens its level by 0.41 eV, but those parts depend on the supercell, and only the totals belong to the crystal. The correction uses a high-frequency permittivity of 4.5 to 4.6 by axis, and a static permittivity of 8.7 to 9.9 by axis."]}, "run_times": {"this_property": ["Our DFT code, r²SCAN single point (8 atoms, 75 k-points): 6 s on 4 vCPUs (Intel Xeon).", "Our DFT code, r²SCAN DFPT Γ-point phonons, permittivity and Born charges with their ground state (8 atoms, 5×5×5 k-mesh, further k-points of its own for the field's response): 18 s on 16 vCPUs (AMD EPYC).", "pydefect, finite-size charge corrections, 7 runs: 2 to 4 s each on 4 vCPUs (AMD EPYC), summing to 20 s."]}}